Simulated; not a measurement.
{"formula": "Ti5Ru6Ga", "space_group": "Immm", "property": "orbital make-up of the electronic states", "method": {"name": "r²SCAN, with Löwdin's projections of the states", "program": "our DFT code", "known_error": "In our tests on 61 crystals, our DFT code and VASP agreed within 0.05 eV on a centre and 1 point on a share nine times in ten, but another choice of orbitals often changes a share by 10 to 60% of itself, and typically moves a centre by 0.1 eV, or by 0.3 for an early metal's d and 0.7 for a metal's p."}, "notes": ["Our DFT code projects the states on free atoms' orbitals, made orthogonal by Löwdin's method, and our own script averages over energy, so counts and shares are approximate.", "A shell's centre is the mean energy of the middle 80% of its filled states, over all its element's atoms, and its marks are the means around their 10% and 90% points. Its count includes its share of the bonds, so a formally empty shell has one too.", "Energies are from the Fermi level, and states are counted down to −12 eV, or −17 for Ti 3d, Ga 4s and Ga 4p. A shell may have gaps between its marks, so its centre is a mean and needn't be a level. Weight in a distant band can pull a mark far out, and the centre too.", "Densities of states are of both spins, and are converged to about 5%, except beside narrow peaks and in dips. Those at the Fermi level are averaged over about 0.1 eV, so beside a steep edge they take in its tail.", "The rest of the states lies in shells that aren't named, such as most elements' outer s, or in no orbital, as between the atoms. Most metals' empty p shells aren't projected on, so their neighbours' counts and shares take in part of that weight."], "values": {"filled_shells": {"Ti 3d": {"electrons_per_atom": 2.7, "centre_eV": -2.42, "lower_mark_eV": -4.2, "upper_mark_eV": -0.7}, "Ru 4d": {"electrons_per_atom": 7.4, "centre_eV": -2.56, "lower_mark_eV": -4.2, "upper_mark_eV": -0.9}, "Ga 4s": {"electrons_per_atom": 1.1, "centre_eV": -7.26, "lower_mark_eV": -8.3, "upper_mark_eV": -2.1}, "Ga 4p": {"electrons_per_atom": 2.4, "centre_eV": -3.47, "lower_mark_eV": -5.3, "upper_mark_eV": -0.9}}, "states_at_the_fermi_level_per_eV_per_atom": 0.24, "mean_states_per_eV_per_atom_in_ranges_from_the_fermi_level": {"−1.5 to 0 eV": 0.87, "−0.3 to 0 eV": 0.43, "0 to 0.3 eV": 0.2, "0 to 1.5 eV": 0.52}, "shares_at_the_fermi_level_percent": {"Ti 3d": 34, "Ru 4d": 28, "Ga 4p": 8, "Ga 4s": 1, "the rest": 29}, "states_at_the_fermi_level_per_eV_per_atom_of_its_element": {"Ti 3d": 0.19, "Ru 4d": 0.14, "Ga 4s": 0.033, "Ga 4p": 0.23}}, "structure": {"cell": {"a": 4.316, "b": 6.12, "c": 12.939}, "sites": [["Ti", "2a", 0, 0, 0], ["Ti", "4i", 0, 0, 0.3393], ["Ti", "4j", 0.5, 0, 0.1684], ["Ru", "4h", 0, 0.2551, 0.5], ["Ru", "8l", 0, 0.248, 0.1683], ["Ga", "2d", 0.5, 0, 0.5]], "relaxed_in": "r²SCAN", "starting_structure": "a calculated one from the Alexandria database"}, "ground_state": {"method": "r²SCAN", "program": "our DFT code", "energy_above_hull_meV_per_atom": 0, "magnetic_order": "none"}, "notes_on_the_results": {"notes": ["Within 1.5 eV of the Fermi level the density of states, per eV and atom and averaged over about 0.1 eV, is highest (2.29) at the upper end of that range. Within 1.5 eV of the Fermi level it is lowest (0.13) at +0.45 eV."]}, "run_times": {"this_property": ["Our DFT code, r²SCAN single point with density of states (12 atoms, 9×9×9 k-mesh, 16×16×16 k-mesh for the density of states): 61 s on 16 vCPUs (AMD EPYC)."]}}